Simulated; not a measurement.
{"formula": "Na3Nd2SmTe6", "space_group": "C2/m", "property": "relaxed structure and formation energy", "method": {"name": "r²SCAN+rVV10", "program": "our DFT code"}, "notes": ["A learned potential took the relaxation's first steps, and DFT finished it. No distortion of lower symmetry was looked for, except any that an order of spins or orbitals brings, so the crystal may be unstable against one.", "The values with spin–orbit coupling rest on a further run, with no atom moved. All the others leave it out. In our tests on six compounds, our DFT code and VASP differed by 0.01 eV per atom on average in the coupling's effect on the formation energy.", "The hull is built from a list of measured and predicted phases of these elements, in the same method. Most of those were relaxed by a learned potential and then loosely by DFT, which in a few left the potential's cell as it was.", "A label such as Na1 counts that element's sites, in the structure's order.", "The formation energy is relative to bcc Na, double hcp Nd, rhombohedral Sm and trigonal Te.", "Our list of phases has no other structure of this formula, so none was compared.", "Nd and Sm are calculated as trivalent, with their 4f electrons held in the core, so those moments and levels are left out. Their PAW files are pslibrary's, regenerated with an added f projector that was set by agreement with VASP.", "Holding 4f in the core leaves false steps in formation energy from one lanthanide to the next. The energy above the hull mostly cancels these steps. A frozen 4f shell overstates the lanthanides' contraction. In our r²SCAN tests against measured cells, insulators' volumes were typically 2% too large with Pr or Nd and 1 to 2% too small with Dy to Tm, against 0.5% too large with Y, La or Lu. Sm's empty 4f level may really lie below the conduction band, and narrow the gap.", "The gap in r²SCAN+rVV10 is typically 20 to 30% too narrow, by our tests.", "With spin–orbit coupling a gap in r²SCAN+rVV10 is usually too narrow, so it needn't be nearer the real one than the gap without.", "Its values with spin–orbit coupling are our DFT code's without it, plus the changes that VASP finds in r²SCAN, since our DFT code can't add it with our PAW files that hold 4f electrons in the core."], "structure": {"cell": {"a": 7.792, "b": 13.493, "c": 7.876, "beta": 109.25}, "sites": [["Na", "2a", 0, 0, 0], ["Na", "4g", 0, 0.3324, 0], ["Nd", "4h", 0, 0.1666, 0.5], ["Sm", "2d", 0, 0.5, 0.5], ["Te", "4i", 0.2505, 0, 0.7421], ["Te", "8j", 0.2459, 0.3349, 0.7422]], "relaxed_in": "r²SCAN+rVV10", "before_relaxation": {"source": "a calculated one from the Alexandria database", "space_group": "C2/m", "cell": {"a": 7.855, "b": 13.607, "c": 8.009, "beta": 109.09}, "sites": [["Na", "2a", 0, 0, 0], ["Na", "4g", 0, 0.3324, 0], ["Nd", "4h", 0, 0.1665, 0.5], ["Sm", "2d", 0, 0.5, 0.5], ["Te", "4i", 0.249, 0, 0.7385], ["Te", "8j", 0.2448, 0.3347, 0.7384]]}}, "values": {"formation_energy_eV_per_atom": -1.579, "energy_above_hull_meV_per_atom": 0, "band_gap_eV": 1.37, "gap_is_direct": false, "least_direct_gap_eV": 1.91, "density_g_per_cm3": 5.41, "volume_Å3_per_atom": 32.58, "magnetic_order_without_4f_moments": "none", "formation_energy_with_spin_orbit_eV_per_atom": -1.565, "band_gap_with_spin_orbit_eV": 1.08, "least_direct_gap_with_spin_orbit_eV": 1.78, "dimensions_of_bonding": 3, "is_polar": false, "nearest_neighbours_Å": {"Sm–Te": 3.14, "Nd–Te": 3.17, "Na–Te": 3.22}, "neighbours": {"Na1": "6 Te (4 at 3.22 and 2 at 3.25 Å) [NaTe₆ octahedron]", "Na2": "6 Te (2 at 3.22, 2 at 3.23 and 2 at 3.24 Å) [NaTe₆ octahedron]", "Nd": "6 Te at 3.17 Å [NdTe₆ octahedron]", "Sm": "6 Te at 3.14 Å [SmTe₆ octahedron]", "Te1": "1 Sm at 3.14 Å, 2 Nd at 3.17 Å and 3 Na (2 at 3.23 and 1 at 3.25 Å)", "Te2": "1 Sm at 3.14 Å, 2 Nd at 3.17 Å and 3 Na (2 at 3.22 and 1 at 3.24 Å)"}, "lowest_mixture_of_other_formulas": [{"formula": "NaNdTe2", "space_group": "R-3m", "share_of_atoms": 0.667, "formation_energy_eV_per_atom": -1.579, "structure_is_by_analogy": true}, {"formula": "NaSmTe2", "space_group": "R-3m", "share_of_atoms": 0.333, "formation_energy_eV_per_atom": -1.58, "structure_is_from": "the Materials Project"}], "energy_above_that_mixture_meV_per_atom": 0}, "notes_on_the_results": {"notes": ["Through its 6 Te, each Na shares edges with 6 Na, 4 Nd and 2 Sm, and corners with 4 Nd and 2 Sm. Through its 6 Te, Nd shares edges with 6 Na, 3 Nd and 3 Sm, and corners with 6 Na. Through its 6 Te, Sm shares edges with 6 Na and 6 Nd, and corners with 6 Na.", "No moments survive from a start with parallel spins.", "The band gap is indirect, from Γ to the zone-boundary point k = (0, 1, 0). The least direct gap lies at a point near k = (0, 0.78, 0). Here k is in the reciprocal axes of the conventional cell.", "In VASP's r²SCAN, the gap with spin–orbit coupling is 1.11 eV, against 1.40 eV without it. Its band edges weren't searched for again with spin–orbit coupling, so its gap with that may be too wide."], "on_the_method": {"known_error": "On compounds with a large volume per atom in our tests, it missed measured formation enthalpies by 0.06 eV per atom and volumes by 1.7% on average. Its competing phases and elements may have used any of our builds. Put on one zero, their energies agreed within 0.13 meV per atom in nine of ten, but about one magnetic run in fifty ended in another state."}}, "run_times": {"relaxation_and_ground_state": ["The learned potential PET-OMat, first guess at the structure, which DFT may not use (12 atoms): 7 s on 4 vCPUs (Intel Xeon).", "Our DFT code, r²SCAN+rVV10 single point (12 atoms, 3×3×3 k-mesh, spin-polarised): 10 s on 4 vCPUs (AMD EPYC).", "Our DFT code, r²SCAN+rVV10 single point (12 atoms, 96 k-points): 11 s on 16 vCPUs (Intel Xeon).", "Our DFT code, r²SCAN+rVV10 relaxation (12 atoms, 3×3×3 k-mesh, 5 steps): 10 s on 16 vCPUs (Intel Xeon).", "Our DFT code, r²SCAN+rVV10 single point with band energies, 2 runs (12 atoms, 3×3×3 k-mesh): 12 s (bands at 80 k-points) and 12 s (bands at 52 k-points) on 16 vCPUs (Intel Xeon).", "Our DFT code, r²SCAN+rVV10 single point with band energies (12 atoms, 3×3×3 k-mesh, bands at 11 k-points): 8 s on 4 vCPUs (AMD EPYC)."]}}